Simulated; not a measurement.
{"reaction": "HfCl3(NHMe) → HfCl3 + NHMe", "what": "Loss of NHMe from trichloro(methylamido)hafnium as a radical, in the gas", "ligands": {"NHMe": "methylamido"}, "about": "Each species is calculated as one uncharged molecule in vacuum, in its lowest form found, whatever its form in a real solid, liquid or vapour. Molecules are chosen to fill series, and some have never been made.", "series": ["Loss of NHMe from MCl3(NHMe) as a radical, in the gas", "Loss of X from HfCl3X as a radical, in the gas", "Loss of NHMe from Hf(NHMe)Z3 as a radical, in the gas"], "method": {"program": "The DFT code, in Gaussian basis sets, with all electrons and scalar relativity (X2C).", "structures": "Shapes, conformers and spins were searched with the learned potential OrbMol-v2. The lowest few of each spin were then relaxed in PBE0-D3(BJ), which also gave the harmonic vibrations. That used x2c-TZVPPall on C and H, and the energies' basis on other atoms.", "energies": "Single points on those structures, each with a search for lower electronic states, in x2c-TZVPPall (quadruple zeta from K on) with added diffuse functions, and with no counterpoise correction. Open shells are unrestricted, and so is a singlet where that lowers it. Each species has the spin that is lowest in ωB97M-V, which is the main method. ωB97M(2) is a double hybrid. Its second-order term can fail badly for a partly filled d shell, above all in the first row.", "CCSD(T)": "On restricted Hartree–Fock orbitals, in x2c-TZVPPall, plus MP2's change on going to x2c-QZVPPall with added diffuse functions. Hf to Hg instead have cc-pwCVTZ-PP and cc-pwCVQZ-PP, with core potentials. The valence is correlated, with any shells just under it, and the rest is frozen. It isn't extrapolated to a complete basis.", "thermal_terms": "An ideal gas at 1 bar, of rigid rotors with PBE0-D3(BJ)'s unscaled harmonic vibrations. The entropy of modes under about 100 cm⁻¹ is damped by Grimme's formula. Only one conformer counts, so entropies and free energies of floppy molecules are rough. All the methods share these terms, and the spin–orbit shift.", "charges_and_bond_orders": "Intrinsic charges and spin populations come from the DFT code's own form of intrinsic atomic orbitals, and bond orders are Wiberg–Mayer indices in similar orbitals.", "spin_orbit_coupling": "Its shift is that of self-consistent two-component PBE0, in a triple-zeta basis with spin–orbit core potentials on heavy atoms. A light degenerate radical has its first-order lowering instead, and a free F, Cl or Br atom has its hydride's shift plus that lowering (an atom's from the DFT code's built-in PBE atom)."}, "check_against_measurements": "This reaction counts as unchecked, as the check had too few cases like it. On 30 measured transition metals' bond enthalpies (nearly all to F, Cl or methyl, and none of them to Zr or Hf), ωB97M-V is off by a mean of 18 kJ/mol (4.8%), and passes the marks that were set beforehand.", "check_of_the_search": "Of 139 random reactions that were searched again, with 2.5 times the effort and other random starts, 0 of 263 species and 2 of 32 saddles came out over 4 kJ/mol lower. The largest fall in a barrier was 41 kJ/mol (13%). The reaction enthalpies moved by a mean of 0.1 kJ/mol (0.04%). That leaves out 1 whose repeat hadn't ended.", "products_less_reactants": {"enthalpy_at_298_K_kJ_per_mol": {"ωB97M-V": 419.3, "PBE0-D3(BJ)": 408.8, "r²SCAN-D4": 402.5, "ωB97M(2)": 426.1, "CCSD(T)": 425.9}, "agreement": "The 5 values agree on its sign. They span 24 kJ/mol, or 6% of ωB97M-V's.", "its_parts_kJ_per_mol": {"ωB97M-V electronic energy": 431.3, "spin–orbit shift": -0.5, "PBE0-D3(BJ) zero-point energy": -12.8, "heating to 298 K": 1.4}, "PBE0-D3(BJ)_entropy_at_298_K_J_per_mol_K": 165, "ωB97M-V_Gibbs_energy_at_1_bar_kJ_per_mol": {"298 K": 370, "500 K": 335, "700 K": 302}, "D3(BJ)_dispersion's_part_of_PBE0's_value_kJ_per_mol": 11.0}, "the_broken_bond_in_PBE0-D3(BJ)": {"ligand": "NHMe", "distances_Å": {"Hf–N": 1.973}, "bond_order": 1.15, "relaxed_force_constant_N_per_m": 379, "ligand's_intrinsic_charge_e": -0.22, "ligand's_Bader_charge_e": -0.5, "electronic_energy_to_part_the_unrelaxed_fragments_kJ_per_mol": 445, "their_relaxation_afterwards_kJ_per_mol": {"the rest": -21, "the ligand": -4}}, "ceilings_on_the_rate": {"method": "A rough ceiling, as no path was searched: the equilibrium constant, times the rate at which the two products would rejoin if every collision of hard spheres 5 Å across did so, and at most kT/h. A barrier to rejoining, a change of spin or the need to line up makes the real rate lower, perhaps by powers of ten. It's the forward rate alone, in the high-pressure limit, so a small molecule at a reactor's pressure can be far slower, and a surface far faster. The rates aren't checked against measurements, and an error of 10 kJ/mol changes one 8-fold at 300 °C. The methods share their entropies, whose error can be tenfold too, and isn't in the spread.", "200 °C": {"log10_of_the_rate_per_s": {"ωB97M-V": -27.7, "PBE0-D3(BJ)": -26.5, "r²SCAN-D4": -25.8, "ωB97M(2)": -28.4, "CCSD(T)": -28.4}, "spread_across_methods_in_powers_of_ten": 2.6, "in_ωB97M-V": {"set_by": "the products' parting", "ΔH_kJ_per_mol": 418, "log10_of_the_prefactor_of_exp(−ΔH/RT)_per_s": 18.4}}, "300 °C": {"log10_of_the_rate_per_s": {"ωB97M-V": -19.6, "PBE0-D3(BJ)": -18.7, "r²SCAN-D4": -18.1, "ωB97M(2)": -20.2, "CCSD(T)": -20.2}, "spread_across_methods_in_powers_of_ten": 2.1, "in_ωB97M-V": {"set_by": "the products' parting", "ΔH_kJ_per_mol": 416, "log10_of_the_prefactor_of_exp(−ΔH/RT)_per_s": 18.3}}, "400 °C": {"log10_of_the_rate_per_s": {"ωB97M-V": -14.0, "PBE0-D3(BJ)": -13.2, "r²SCAN-D4": -12.7, "ωB97M(2)": -14.5, "CCSD(T)": -14.5}, "spread_across_methods_in_powers_of_ten": 1.8, "in_ωB97M-V": {"set_by": "the products' parting", "ΔH_kJ_per_mol": 415, "log10_of_the_prefactor_of_exp(−ΔH/RT)_per_s": 18.2}}}, "species": [{"species": "HfCl3(NHMe)", "name": "trichloro(methylamido)hafnium", "formula": "CH4Cl3HfN", "spin": "singlet", "starts_relaxed": {"by the learned potential": 16, "by DFT, until clearly higher": 1}, "in_PBE0-D3(BJ)": {"bonds_to_the_centre": [{"ligand": "Cl", "count": 3, "distances_Å": {"Hf–Cl": 2.321}, "bond_order": 1.05, "relaxed_force_constant_N_per_m": 245, "ligand's_intrinsic_charge_e": -0.34}, {"ligand": "NHMe", "count": 1, "distances_Å": {"Hf–N": 1.973}, "bond_order": 1.15, "relaxed_force_constant_N_per_m": 379, "ligand's_intrinsic_charge_e": -0.22}], "angles_degrees": {"Cl–Hf–Cl": [109, 113, 114], "Cl–Hf–N": [107]}, "centre's_charge_e": {"intrinsic": 1.29, "Bader": 2.43}, "dipole_moment_D": 3.0, "highest_filled_level_eV": -7.72, "orbital_gap_eV": 6.17, "zero_point_energy_kJ_per_mol": 149.6, "entropy_at_298_K_J_per_mol_K": 427, "strongest_harmonic_infrared_bands_[cm⁻¹,km/mol]": [[375, 86], [388, 86], [494, 92], [594, 63], [1112, 92]], "atoms_Å": "Hf 0.000 0.000 0.000; Cl -0.643 2.000 -0.987; Cl 0.788 0.250 2.178; Cl 1.589 -1.175 -1.233; C -1.670 -2.475 0.640; N -1.615 -1.130 0.094; H -0.682 -2.777 0.996; H -1.980 -3.205 -0.112; H -2.353 -2.537 1.492; H -2.514 -0.816 -0.249"}}, {"species": "HfCl3", "name": "hafnium trichloride", "formula": "Cl3Hf", "spin": "doublet", "⟨S²⟩_in_ωB97M-V": 0.751, "starts_relaxed": {"by the learned potential": 16, "by DFT, until clearly higher": 5}, "in_PBE0-D3(BJ)": {"bonds_to_the_centre": [{"ligand": "Cl", "count": 3, "distances_Å": {"Hf–Cl": 2.307}, "bond_order": 1.06, "relaxed_force_constant_N_per_m": 251, "ligand's_intrinsic_charge_e": -0.33}], "angles_degrees": {"Cl–Hf–Cl": [120]}, "centre's_charge_e": {"intrinsic": 1.0, "Bader": 1.93}, "centre's_intrinsic_spin_population": 1.05, "dipole_moment_D": 0.0, "highest_filled_level_eV": -6.13, "orbital_gap_eV": 3.63, "zero_point_energy_kJ_per_mol": 8.3, "entropy_at_298_K_J_per_mol_K": 347, "strongest_harmonic_infrared_bands_[cm⁻¹,km/mol]": [[393, 173]], "atoms_Å": "Hf 0.000 0.000 0.000; Cl 0.525 -2.243 0.124; Cl -2.089 0.659 -0.722; Cl 1.567 1.585 0.594"}}, {"species": "NHMe", "name": "methylaminyl radical", "formula": "CH4N", "smiles": "C[NH]", "spin": "doublet", "⟨S²⟩_in_ωB97M-V": 0.754}], "run_times": ["search over shapes, conformers and spins, with the learned potential OrbMol-v2, 3 runs (4 to 10 atoms): 13 to 47 s each on 4 vCPUs (AMD EPYC).", "PBE0-D3(BJ) relaxations and vibrations, in the DFT code (10 atoms): 168 s on 8 vCPUs (AMD EPYC).", "single points in four functionals, with PBE0's charges and bond orders, in the DFT code (10 atoms): 109 s on 8 vCPUs (AMD EPYC).", "PBE0-D3(BJ) relaxations and vibrations, in the DFT code, 2 runs (4 to 6 atoms): 23 to 500 s each on 4 vCPUs (AMD EPYC).", "single points in four functionals, with PBE0's charges and bond orders, in the DFT code, 2 runs (4 to 6 atoms): 20 to 69 s each on 4 vCPUs (AMD EPYC).", "PBE0 single points without and with spin–orbit coupling, in the DFT code, 3 runs (4 to 10 atoms): 8 to 28 s each on 4 vCPUs (AMD EPYC).", "CCSD(T) in a triple-zeta basis, and MP2 in a quadruple-zeta one, in the DFT code (10 atoms): 107 s on 16 vCPUs (AMD EPYC).", "CCSD(T) in a triple-zeta basis, and MP2 in a quadruple-zeta one, in the DFT code (4 atoms): 118 s on 8 vCPUs (AMD EPYC).", "CCSD(T) in a triple-zeta basis, and MP2 in a quadruple-zeta one, in the DFT code (6 atoms): 11 s on 4 vCPUs (AMD EPYC).", "PBE0-D3(BJ) single points of the two unrelaxed fragments, in the DFT code (4 atoms): 15 s on 4 vCPUs (AMD EPYC)."]}